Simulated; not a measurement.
{"formula": "BaEuFe2O5", "space_group": "P4/mmm", "property": "lattice thermal conductivity", "of": {"temperature_K": 300}, "method": {"name": "harmonic phonons by finite displacements in r²SCAN+U", "program": "Our DFT code for the forces and phonopy 4.13 for the interpolation, with our own scripts for the force constants and sums", "known_error": "In our tests of r²SCAN, 11 of 136 crystals with a measured structure had an imaginary mode, and in 7 crystals whose lowest mode was at 20i to 73i cm⁻¹, VASP's lay within 9 cm⁻¹ of it."}, "notes": ["Its magnetic state has less symmetry than its space group, as has any distortion that comes with it, which can split modes, and where it makes two kinds of one named point, the softer is listed.", "The electrons are smeared by 0.15 eV, which weakens any anomaly that comes from the Fermi surface.", "r²SCAN can invent an imaginary mode in a magnetic metal: in our test it gave a stable ferromagnet (hcp Co) a large one, in two programs.", "The k-points can move a metal's low modes far: in our tests a denser mesh raised one by half in one metal, and made a large imaginary one real in another.", "The remaining notes are on the crystal's structure and ground state.", "r²SCAN can make the volume of a compound of divalent Eu 5% too small. It also binds trivalent Eu too weakly, by about 0.6 eV for each Eu atom beyond its usual error, in our test against measurement.", "r²SCAN+U can choose the wrong magnetic order, or give one to a crystal that really has none."], "caution": "Some of these results are doubtful; see the notes after them.", "values": {"conductivity_W_per_m_K": null}, "structure": {"cell": {"a": 3.954, "c": 7.569}, "sites": [["Ba", "1a", 0, 0, 0], ["Eu", "1b", 0, 0, 0.5], ["Fe", "2h", 0.5, 0.5, 0.2594], ["O", "1c", 0.5, 0.5, 0], ["O", "4i", 0, 0.5, 0.2984]], "relaxed_in": "r²SCAN+U (U = 2.5 eV on Fe)", "starting_structure": "a calculated one from the Materials Project"}, "ground_state": {"method": "r²SCAN+U", "program": "our DFT code", "energy_above_hull_meV_per_atom": 0, "magnetic_order": "antiferromagnetic"}, "notes_on_the_results": {"notes": ["No conductivity was calculated, since the Boltzmann equation needs every phonon to be real.", "The imaginary modes weren't calculated again with more k-points, although too few can make one where the bands are steep.", "There are imaginary modes at 5 of the 6 wavevectors that were calculated. The lowest calculated mode is 1394i cm⁻¹ at A. It has 69% of its kinetic energy on O and 31% on Fe. O moves furthest. So the crystal, as calculated, would distort at 0 K. But the noise in the force constants is put at 7.45 eV/Å², far above the usual. With a Hubbard U that can mean that the slightest shifts rearrange the electrons, so that the forces aren't proportional to them. The size of that frequency then means little.", "With a Hubbard U, so large an imaginary mode, beside unusually noisy force constants, probably means that the electrons' calculated state is itself unstable, or nearly so, to an order of charges or orbitals that its cell or symmetry leaves out. It then doesn't show that the real crystal distorts. So none of its frequencies counts as a value.", "The remaining notes are on the crystal's structure and ground state.", "The lowest calculated mixture of competing phases rests on the fitted energy of Fe, with which that metal's compounds are usually off by 0.1 eV for each of its atoms, and seldom by over 0.3. Alloys and other metal-rich compounds of Fe are left out in r²SCAN+U, and one of them might lower the mixture.", "Its Eu has a moment of about 6 μB, which marks it as trivalent, or nearly so. The real trivalent ion has no moment in its ground state, since its orbital moment, which is left out here, cancels its spin. r²SCAN+U also puts its one empty majority-spin 4f level at or just above the Fermi level, which closes any real gap or makes it far too narrow.", "r²SCAN puts europium's filled 4f states too high, which often closes a gap. In that functional the crystal's electrons nearly fill whole bands, so the real one may well be a semiconductor."]}, "run_times": {"this_property": ["Our DFT code, r²SCAN+U single point, 45 runs (spin-polarised): from 21 s (18 atoms, 256 k-points) to 8.6 min (36 atoms, 128 k-points) on 16 vCPUs (AMD EPYC), summing to 1.9 h.", "phonopy, phonon spectrum and thermal properties from given force constants (9 atoms): 2 s on 4 vCPUs (AMD EPYC).", "phonopy, phonon density of states from given force constants (9 atoms): 2 s on 4 vCPUs (AMD EPYC).", "Together these used 30 vCPU-hours."]}}